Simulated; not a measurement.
{"formula": "NiAlIO6", "space_group": "P4_2nm", "property": "magnetic ordering temperature, exchange couplings and magnons", "method": {"name": "r²SCAN fit to collinear orders' energies, with a classical Monte Carlo", "program": "The DFT code and UppASD 6.0.2", "known_error": "On insulators in our tests, it came within a quarter of the measured ordering temperature for 8 of 17, and was mostly too high."}, "notes": ["These values belong to the calculated collinear order, which may well not be the real one, and another order would have others.", "The couplings are from the energies of collinear orders, with the relaxed crystal held. 14 runs were made, in cells of up to 36 atoms. The k-meshes have 24 to 75 points.", "The model leaves out anisotropy, which can hold a collinear order against a small gain.", "The Curie–Weiss temperature is much rougher than an ordering temperature, and can have the wrong sign where couplings compete.", "A coupling's neighbours are the number of such pairs that an atom of its first site has, on average.", "With the same couplings, quantum spins S would have mean-field and Curie–Weiss temperatures (S + 1)/S times as large as these classical ones.", "For Cr, Mn, Fe and Ni, r²SCAN's couplings are about 1.2 to 2.2 times too strong (judging by Alaei et al., arXiv:2504.15764). Classical spins order too low, which partly hides that in the temperature.", "The values leave out spin–orbit coupling.", "The remaining notes are on the crystal's structure and ground state.", "r²SCAN can choose the wrong magnetic order, or give one to a crystal that really has none."], "caution": "Some of these results are doubtful; see the notes after them.", "values": {"neel_temperature_K": null, "mean_field_temperature_K": null, "curie_weiss_temperature_K": -41, "model_keeps_the_order": false, "magnon_bandwidth_meV": null, "mean_spins_with_what_they_induce_μB": {"Ni": 2.0}, "chief_couplings": [{"pair": "Ni–Ni", "distance_Å": 4.52, "neighbours": 4, "spins": "half opposed", "J_meV": 0.06}, {"pair": "Ni–Ni", "distance_Å": 5.45, "neighbours": 4, "spins": "half opposed", "J_meV": 0.65}, {"pair": "Ni–Ni", "distance_Å": 5.45, "neighbours": 4, "spins": "half opposed", "J_meV": 0.34}, {"pair": "Ni–Ni", "distance_Å": 6.4, "neighbours": 2, "spins": "opposed", "J_meV": -7.37}, {"pair": "Ni–Ni", "distance_Å": 8.83, "neighbours": 2, "spins": "parallel", "J_meV": -0.06}]}, "structure": {"cell": {"a": 4.525, "c": 8.83}, "sites": [["Ni", "2a", 0, 0, 0], ["Al", "2a", 0, 0, 0.328], ["I", "2a", 0, 0, 0.6648], ["O", "4c", 0.1864, 0.1864, 0.4986], ["O", "4c", 0.1996, 0.1996, 0.8215], ["O", "4c", 0.2039, 0.2039, 0.1725]], "relaxed_in": "r²SCAN", "starting_structure": "a calculated one from the Alexandria database"}, "ground_state": {"method": "r²SCAN", "program": "dft", "energy_above_hull_meV_per_atom": 0, "magnetic_order": "antiferromagnetic"}, "notes_on_the_results": {"notes": ["They are fitted to E = −Σ J e·e over pairs of unit vectors, so a positive J favours parallel spins. There are 5 couplings, out to 8.8 Å, which take in those of longer bonds. The fit has no separate term for 3 bonds within that reach, the shortest at 6.40 Å, so their couplings are either missing or taken in by others. The fit misses the energies by 0.00 meV per spin, where those energies span 17 meV per spin.", "All of one atom's couplings add up to: Ni +14.6 meV. In such a sum each counts as positive where it favours this order. In the model, parallel spins lie 13 meV per spin above this order, with the structure held.", "Cooled in UppASD, the model ends in a spiral or canted state, 0.13 meV per spin below this order. That gain is 1.7% of the cooled state's energy. In that state the Ni–Ni pairs at 5.45 Å that are opposed in this order have a mean cosine of 0.00, and the Ni–Ni pairs at 5.45 Å that are parallel in this order have a mean cosine of 0.00.", "In a classical Monte Carlo (UppASD) the cooled state orders at 5.5 K, against 58 K in mean field. Since that state isn't the collinear order that was calculated, neither of its temperatures is given as a value. In one direction its order has next to no stiffness, since its layers or chains are hardly coupled or since couplings cancel, and a lone layer or chain of such spins never quite orders. So the Monte Carlo's figure is only an estimate: the temperature at which the order spreads across the finite sample that was simulated, or across one of its layers. Whether and where the real crystal orders would depend on its anisotropy and on quantum fluctuations, which are left out.", "The remaining notes are on the crystal's structure and ground state.", "Without a U, the gap in r²SCAN of a compound with moments on an open d shell can be several times too narrow."]}, "run_times": {"this_property": ["r²SCAN single point, 5 runs (36 atoms, spin-polarised): from 6 s (24 k-points) to 22 s (32 k-points) on 16 vCPUs, summing to 68 s.", "r²SCAN single point, 9 runs (spin-polarised): from 25 s (18 atoms, 75 k-points) to 57 s (36 atoms, 32 k-points) on 4 vCPUs (Intel Xeon), summing to 5.1 min.", "UppASD, classical Heisenberg Monte Carlo temperature scan with the model's ground state (4 spins and 32 couplings per cell, supercells of some thousands of spins): 37 s on 16 vCPUs (AMD EPYC).", "Together these used 48 vCPU-minutes."]}}